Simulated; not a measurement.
{"formula": "La3CuGeSe7", "space_group": "P6_3", "property": "point defect", "of": {"defect": "Se vacancy", "site": ["Se", "6c", 0.1006, 0.5797, 0.2644]}, "method": {"name": "DD-RSH-CAM supercell at one k-point, with the atoms held where r²SCAN+rVV10 left them after a search in PBEsol, and corrected for its size", "program": "VASP 6.6.1, with our DFT code for the band gap and the permittivities, and pydefect 0.10.1 for the correction", "known_error": "Seven anion vacancies' levels were 0.2 eV from measured ones on average."}, "notes": ["Only the nearest neighbours are listed, so longer bonds may be left out.", "The remaining notes are on the crystal's structure and ground state.", "r²SCAN+rVV10 puts Cu's and Ag's filled d levels too high, so such a compound's gap is typically 0.6 to 1.1 eV too narrow, and can close."], "caution": "Some of these results are doubtful; see the notes after them.", "structure": {"cell": {"a": 10.718, "c": 6.154}, "sites": [["La", "6c", 0.1306, 0.3562, 0], ["Cu", "2a", 0, 0, 0.0274], ["Ge", "2b", "1/3", "2/3", 0.4147], ["Se", "2b", "1/3", "2/3", 0.7924], ["Se", "6c", 0.0926, 0.2524, 0.5165], ["Se", "6c", 0.1006, 0.5797, 0.2644]], "relaxed_in": "r²SCAN+rVV10", "starting_structure": "a measured one from the Crystallography Open Database"}, "values": {"host_band_gap_eV": 2.45, "stable_charges": [2, 0], "further_charges_may_be_stable": true, "transition_levels": [{"charges": "+2/0", "above_valence_band_eV": 0.86, "below_conduction_band_eV": 1.59}]}, "ground_state": {"method": "r²SCAN+rVV10", "program": "our DFT code", "energy_above_hull_meV_per_atom": 0, "magnetic_order": "none"}, "notes_on_the_results": {"notes": ["Charges from +2 to 0 were calculated, in a supercell of 48 atoms whose images lie 10.7 Å apart. There, at one mean-value k-point, away from Γ, VASP relaxed eight defect structures with PBEsol, and then, with r²SCAN+rVV10, the best at each charge that the defect held. A relaxation stops, often at its first step in the second functional, once it is predicted to gain under 4 meV more in the first or 8 meV in the second, and that gain is counted. One that runs out of steps may have up to 50 meV left. The size correction (after Kumagai and Oba) uses a static permittivity of 15.0 to 16.9 by axis. Of three sites it is on the one that is lowest at a charge of +2, by 0.47 and 0.70 eV in PBEsol. Its other charges were started only there, and on another site its levels may differ.", "VASP then ran DD-RSH-CAM on three of the defect's structures and on the perfect cell, with the atoms held. Those are the states that were stable in r²SCAN or might become so, and the hybrid hasn't tested any other charge. The valence-band top is the perfect cell's highest level, moved by r²SCAN's step from its k-point to the true top, and the gap of 2.4 eV is DD-RSH-CAM's by our DFT code. DD-RSH-CAM's share of exact exchange falls from 100% at short range to 12% at long range, which is the inverse of the crystal's electronic permittivity, and is half way between at 0.4 Å. In our tests DD-RSH-CAM gives Cu₂O its measured gap, but makes those of CuCl, CuBr and CuI 0.5 to 0.8 eV too wide.", "As the Fermi level rises through the gap, the defect's charge seems to go from +2 to 0. (+2/0) lies 0.86 eV above the valence-band top and 1.59 eV below the conduction-band bottom. It takes more than one electron at once (negative U), and there the charge +1 lies 0.36 eV higher. No negative state was found to be stable in the gap.", "Counting from the valence-band top, the study from r²SCAN+rVV10's energies, in HSE06's gap of 2.1 eV, has (+2/0) at 0.45 eV. That puts (+2/0) 1.69 eV below HSE06's conduction-band bottom.", "At a charge of +2, one Ge atom nearby moves 1.2 Å away from the site, and then has 4 Se at 2.30 to 2.58 Å. At a charge of 0, its nearest Ge (at first 2.37 Å away) moves about 0.4 Å inwards.", "At a charge of +1, DD-RSH-CAM leaves a force of 0.8 eV/Å, net of any in the perfect cell, on an atom of a localised state that misses being stable by 0.36 eV, so that state might gain up to some tenths of an eV by relaxing.", "Much of the conduction-band bottom lies on La, whose 4f levels r²SCAN+rVV10 misplaces, so the defect's levels are less sure than usual. No run was made at a negative charge, since the search stops where PBEsol shows no level of the defect's own for more electrons, so such a state isn't ruled out.", "The study in r²SCAN has these doubts, which the hybrid hasn't tested. A separate search, for the crystal's doping limits, found this defect lower, with a formation energy at the valence-band top of 4.68 eV at a charge of −2, though perhaps on another site. So a stable charge or a level may be missing or wrong here."]}, "run_times": {"this_property": ["Our DFT code, r²SCAN DFPT permittivity and Born charges with their ground state (24 atoms, 45 k-points, further k-points of its own for the field's response): 56 s on 16 vCPUs (AMD EPYC).", "Our DFT code, RPA@r²SCAN dielectric matrix at one q-point with its ground state (24 atoms, 2 k-points, 2,554 empty bands, 100 eV screening cutoff): 6.0 min on 16 vCPUs (Intel Xeon).", "Our DFT code, DD-RSH-CAM single point (24 atoms, 36 k-points): 4.4 min on 32 vCPUs (AMD EPYC).", "Our DFT code, DD-RSH-CAM's screened stand-in single point with band energies (24 atoms, 36 k-points, bands at 4 k-points): 7.6 min on 32 vCPUs (AMD EPYC).", "Our DFT code, r²SCAN single point (24 atoms, 36 k-points): 44 s on 4 vCPUs (AMD EPYC).", "Our DFT code, r²SCAN single point (24 atoms, 96 k-points): 24 s on 16 vCPUs (AMD EPYC).", "Our DFT code, r²SCAN single point with band energies, 2 runs (24 atoms, 36 k-points): 26 s (bands at 18 k-points) and 40 s (bands at 38 k-points) on 16 vCPUs (AMD EPYC).", "Our DFT code, HSE06 single point with band energies (24 atoms, 36 k-points, bands at 4 k-points): 9.7 min on 32 vCPUs (AMD EPYC).", "Our DFT code, r²SCAN single point with band energies (24 atoms, 45 k-points, bands at 4 k-points): 46 s on 4 vCPUs (AMD EPYC).", "Our DFT code, r²SCAN DFPT Γ-point phonons, permittivity and Born charges with their ground state (24 atoms, 45 k-points, further k-points of its own for the field's response): 3.2 min on 16 vCPUs (AMD EPYC).", "pydefect, finite-size charge corrections, 10 runs: 2 s each on 4 vCPUs (AMD EPYC), summing to 20 s.", "Its runs, timed or not, include those on the perfect crystal, and the semilocal search for the defect's structures."]}}